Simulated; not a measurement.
{"formula": "Cu2MgSnS4", "space_group": "I-42m", "property": "electric field gradients and quadrupole couplings", "method": {"name": "r²SCAN", "program": "dft", "known_error": "In our tests on 74 crystals, 83 quadrupole couplings of various elements lay typically 10% from the measured ones, and within 25% four times in five, though small ones can be far off."}, "notes": ["The gradients are for atoms at rest. Vzz is the tensor's principal value of largest size. A coupling is the size of eQVzz/h, for the isotope's tabulated quadrupole moment Q (Stone, IAEA, INDC(NDS)-0833, 2021).", "Spin–orbit coupling is left out, which can move the gradients at and beside Sn. In our tests it moved some heavy elements' by next to nothing, and Bi's in Bi₂Se₃ by over half.", "The remaining notes are on the crystal's structure and ground state.", "r²SCAN puts Cu's and Ag's filled d levels too high, so such a compound's gap is typically 0.6 to 1.1 eV too narrow, and can close."], "values": {"sites": {"Cu": {"Vzz_1e21_V_per_m2": -0.52, "asymmetry": 0.0, "Vzz_axis": "along c", "isotope": "63Cu", "quadrupole_coupling_size_MHz": 2.75, "highest_NQR_line_MHz": 1.37}, "Mg": {"Vzz_1e21_V_per_m2": 0.21, "asymmetry": 0.0, "isotope": "25Mg", "quadrupole_coupling_size_MHz": 1.03, "highest_NQR_line_MHz": 0.308}, "Sn": {"Vzz_1e21_V_per_m2": 0.25, "asymmetry": 0.0}, "S": {"Vzz_1e21_V_per_m2": 11.7, "asymmetry": 0.16, "isotope": "33S", "quadrupole_coupling_size_MHz": 19.7, "highest_NQR_line_MHz": 9.88}}}, "structure": {"cell": {"a": 5.523, "c": 10.813}, "sites": [["Cu", "4d", 0, 0.5, 0.25], ["Mg", "2a", 0, 0, 0], ["Sn", "2b", 0, 0, 0.5], ["S", "8i", 0.2484, 0.2484, 0.3641]], "relaxed_in": "r²SCAN", "starting_structure": "a calculated one, made by putting other elements into a structure from the Materials Project or the Crystallography Open Database and relaxing it with the learned potential PET-OMat"}, "ground_state": {"method": "r²SCAN", "program": "dft", "energy_above_hull_meV_per_atom": 19, "magnetic_order": "none"}, "notes_on_the_results": {"notes": ["By Löwdin's projections, Cu's d orbitals hold 9.81 electrons, and dxy + dx²−y² − (dxz + dyz)/2 − dz² is −0.03, with z along the axis of Vzz. These counts move charge from anions to cations, so they compare only between sites with like neighbours, and to about 0.03 electron. A positive imbalance makes Vzz more positive, but uneven p orbitals, which aren't counted, often outweigh it."]}, "run_times": {"this_property": ["r²SCAN single point with electric field gradients (8 atoms, 245 k-points): 9 s on 4 vCPUs (AMD EPYC).", "r²SCAN single point (8 atoms, 245 k-points): 12 s on 4 vCPUs (AMD EPYC).", "Together these used 84 vCPU-seconds."]}}